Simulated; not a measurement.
{"formula": "PbTiO3", "space_group": "P4mm", "property": "a dopant's or impurity's charge states, levels and formation energy", "of": {"defect": "Al on Ti's site"}, "series": ["Guests on Ti's site in PbTiO3 (P4mm)", "Al on Ti's site in different crystals"], "results": {"r²SCAN": {"method": {"name": "r²SCAN supercell at one k-point, searched from several starting structures in PBEsol, corrected for its size, and set against HSE06's band edges, with the energies of the states that are stable or nearly so from a larger supercell of 115 atoms", "program": "VASP 6.6.1 for the supercells and the alignment of the band edges, and our DFT code for the host's permittivities, gap in HSE06 and competing phases, with our own scripts for the search, the relaxations and the size correction", "known_error": "As it's run here, 23 levels of single acceptors were 0.20 eV from measured ones on average, or 48% of their mean depth, and mostly too deep. It gave no value for 1 more, which may be the harder ones. The tests of the method as it's run here weren't blind: the calculation, and our rules for which values count, were refined after results on those cases had been seen, though nothing was fitted to them. With earlier builds and no larger supercell, a blind test missed our pass mark on 15 acceptors, whose depths were 0.20 eV from measured ones on average (75% of the mean depth), and mostly too large. Formation energies were checked only for 8 interstitial 3d metals in Si, and were 0.43 eV (16%) from measured ones on average, and mostly too low.", "formation_energies": "They are VASP's, all raised by 0.18 eV, which is our DFT code's difference from it on single points at a charge of −1, each with its own elements. That is because VASP's PAW files here are lighter."}, "values": {"host_band_gap_in_HSE06_eV": 3.06, "stable_charges": [-1], "further_charges_may_be_stable": true, "transition_levels": [], "formation_energy_with_fermi_level_at_valence_band_top_eV": {"-1": 1.71}, "formation_energy_with_fermi_level_in_mid_gap_eV": 0.18, "growth_for_these_energies": {"favours_the_defect": "most", "chemical_potentials_from_elements_at_0_K_eV": {"Al": -6.62, "Ti": -8.05}, "in_equilibrium_with": ["O₂ gas at 1000 K and 1 bar", "solid PbO from the Materials Project", "solid Al₂O₃ from the Materials Project"]}}, "bader_charges": {"method": "Bader's partition of r²SCAN's density in our DFT code, on VASP's structures and spins, in units of e. They are usually much smaller than formal charges.", "by_the_cell's_charge": {"+1": {"guest": 2.59, "atom_that_it_replaces": 2.28, "nearest_neighbours": [{"element": "O", "count": 5, "mean_charge": -1.36, "in_the_perfect_crystal": -1.25}]}, "−1": {"guest": 2.58, "atom_that_it_replaces": 2.28, "nearest_neighbours": [{"element": "O", "count": 5, "mean_charge": -1.42, "in_the_perfect_crystal": -1.25}]}}}, "second_code": {"method": "Our DFT code repeated the stable states in r²SCAN as single points on VASP's structures and spins, with its own PAW files and its own energies of the elements. It then searched each for a lower electronic state, with the spin free and the atoms held. The structures, the band edges, any change in a larger supercell and any hydrogen-like estimate are taken from the first calculation, so those aren't checked.", "formation_energy_from_the_elements_in_mid_gap": {"dft_eV": 1.61, "difference_as_percent": 12.8}, "search_by_charge": {"+1": "It found no state more than 0.05 eV lower.", "−1": "It found no state more than 0.05 eV lower."}}}, "HSE06": {"method": {"name": "HSE06 supercell at one k-point, with the atoms relaxed from where r²SCAN left them after a search in PBEsol, and corrected for its size, with r²SCAN's changes of energy in a larger supercell of 115 atoms", "program": "Our DFT code, after the semilocal runs in VASP 6.6.1, with our own scripts for the search, the relaxations and the size correction", "known_error": "As it's run here, 22 levels of single acceptors were 0.12 eV from measured ones on average, or 29% of their mean depth. It gave no value for 2 more, which may be the harder ones. The tests of the method as it's run here weren't blind: the calculation, and our rules for which values count, were refined after results on those cases had been seen, though nothing was fitted to them."}, "values": {"host_band_gap_eV": 3.12, "stable_charges": null, "transition_levels": [{"charges": "+1/-1", "above_valence_band_eV": null, "below_conduction_band_eV": null}]}}, "DD-RSH-CAM": {"method": {"name": "DD-RSH-CAM supercell at one k-point, with the atoms relaxed from where r²SCAN left them after a search in PBEsol, and also from where the other hybrid did, and corrected for its size, with r²SCAN's changes of energy in a larger supercell of 115 atoms", "program": "Our DFT code, after the semilocal runs in VASP 6.6.1, with our own scripts for the search, the relaxations and the size correction", "known_error": "As it's run here, 20 levels of single acceptors were 0.53 eV from measured ones on average, or 122% of their mean depth, and mostly too deep. We count that as a miss. It gave no value for 4 more, which may be the harder ones. The tests of the method as it's run here weren't blind: the calculation, and our rules for which values count, were refined after results on those cases had been seen, though nothing was fitted to them."}, "values": {"host_band_gap_eV": 3.86, "stable_charges": null, "transition_levels": [{"charges": "+1/0", "above_valence_band_eV": null, "below_conduction_band_eV": null}, {"charges": "0/-1", "above_valence_band_eV": 0.42, "below_conduction_band_eV": 3.44}], "capture_of_a_carrier": {"charge_before": 0, "captures": "electron", "zero_phonon_line_eV": 3.44, "relaxation_energy_eV": 1.03, "mean_phonon_energy_meV": 47, "huang_rhys_factor": 21.8, "classical_barrier_to_nonradiative_capture_eV": 1.41, "emission_peak_if_radiative_eV": 2.41, "emission_width_at_300_K_eV": 0.61}}}}, "formation_energy_from_the_elements_in_mid_gap": {"about": "The guest comes from its element at 0 K, and any atom that it replaces returns to its own, so no compound limits their chemical potentials. The Fermi level is in the middle of HSE06's gap, and each method has its own lowest charge there. The elements have r²SCAN's structures and magnetic orders in each method, but for weak moments and moves worth under 0.05 eV, and any change that r²SCAN found in a larger supercell is added in each. Unless it's noted otherwise, the r²SCAN and rev-vdW-DF2 values are VASP's, shifted by our DFT code's difference from it on single points in r²SCAN. The HSE06 value comes from the same code and supercells as its levels, with no dispersion forces. The rev-vdW-DF2 value comes from single points in VASP on r²SCAN's structures and spins, at each charge within 0.5 eV of the lowest in r²SCAN. HSE06's and rev-vdW-DF2's formation energies haven't been checked against measurements. HSE06's value rests on elemental Ti, and a hybrid is poorly suited to a metal with partly filled d bands.", "r²SCAN": {"program": "VASP, shifted towards our DFT code", "charge": -1, "energy_eV": 1.61}, "HSE06": {"program": "our DFT code", "charge": -1, "energy_eV": 1.8, "by_charge_with_fermi_level_at_valence_band_top_eV": {"−1": 3.36}}, "rev-vdW-DF2": {"program": "VASP, shifted towards our DFT code", "charge": -1, "energy_eV": 1.37}, "agreement": {"on_the_sign": "they agree", "spread_eV": 0.43, "spread_as_percent_of_the_mean_size": 27}}, "explaining_quantities": {"about": "These are for the first supercell, and the charges that came out stable, except those whose energy is only an estimate. Each functional relaxes from the last one's structure, and stops once it's predicted to gain under 8 meV more (16 in r²SCAN, after its first step), so distances may be a few hundredths of an Å off its own minimum, or still the last one's. One k-point can split bonds that should be equal, by as much as 6% for a soft centre in a narrow gap, and so a splitting of that size doesn't show a real distortion. A guest's move off its site may be false too. Orbitals are Kohn–Sham ones at the supercell's one k-point, which misses the band edges, and count from that functional's own valence-band top with no correction for the cell's charge, so they aren't transition levels. The nearest atoms needn't all be bonded.", "host_band_edges_on_r²SCAN's_structure_with_the_mean_potentials_aligned": {"r²SCAN": {"valence_band_top_eV": 0.0, "conduction_band_bottom_eV": 2.14}, "HSE06": {"valence_band_top_eV": -0.37, "conduction_band_bottom_eV": 2.69}}, "host_static_permittivity_in_r²SCAN_principal_values": [16.8, 52.2, 52.2], "r²SCAN": {"moments_and_shares": "within VASP's atomic spheres", "nearest_atoms_of_the_replaced_atom_Å": {"O": [1.76, 1.97, 1.97, 1.97, 1.97]}, "by_charge": {"+1": {"is_settled": false, "nearest_atoms_Å": {"O": [1.83, 1.9, 1.9, 1.92, 1.96]}, "guest_off_its_site_Å": 0.11, "largest_move_of_a_host_atom_Å": 0.5, "the_cell's_moment_μB": 0, "highest_filled_orbital": {"eV": -0.58, "percent_on_the_guest": 0}, "lowest_empty_orbital": {"eV": 0.44, "percent_on_the_guest": 0}}, "-1": {"no_atom_moved_in_this_functional": true, "nearest_atoms_Å": {"O": [1.8, 1.93, 1.93, 1.93, 1.94]}, "guest_off_its_site_Å": 0.06, "largest_move_of_a_host_atom_Å": 0.12, "the_cell's_moment_μB": 0, "highest_filled_orbital": {"eV": -0.45, "percent_on_the_guest": 0}, "lowest_empty_orbital": {"eV": 2.18, "percent_on_the_guest": 0}}}}, "HSE06": {"moments_and_shares": "Hirshfeld's and Voronoi's, in our DFT code", "nearest_atoms_of_the_replaced_atom_Å": {"O": [1.72, 1.98, 1.98, 1.98, 1.98]}, "by_charge": {"+1": {"is_settled": false, "nearest_atoms_Å": {"O": [1.82, 1.9, 1.9, 1.93, 1.99]}, "guest_off_its_site_Å": 0.13, "largest_move_of_a_host_atom_Å": 0.58, "the_cell's_moment_μB": 0, "highest_filled_orbital": {"eV": -0.62, "percent_on_the_guest": 0}, "lowest_empty_orbital": {"eV": 1.34, "percent_on_the_guest": 1}}, "-1": {"is_settled": false, "nearest_atoms_Å": {"O": [1.77, 1.94, 1.94, 1.94, 1.95]}, "guest_off_its_site_Å": 0.07, "largest_move_of_a_host_atom_Å": 0.13, "the_cell's_moment_μB": 0, "highest_filled_orbital": {"eV": -0.5, "percent_on_the_guest": 0}, "lowest_empty_orbital": {"eV": 3.18, "percent_on_the_guest": 0}}}}, "DD-RSH-CAM": {"moments_and_shares": "Hirshfeld's and Voronoi's, in our DFT code", "nearest_atoms_of_the_replaced_atom_Å": {"O": [1.71, 1.98, 1.98, 1.98, 1.98]}, "by_charge": {"+1": {"is_settled": false, "nearest_atoms_Å": {"O": [1.81, 1.9, 1.9, 1.94, 2.0]}, "guest_off_its_site_Å": 0.15, "largest_move_of_a_host_atom_Å": 0.61, "the_cell's_moment_μB": 0, "highest_filled_orbital": {"eV": -0.61, "percent_on_the_guest": 0}, "lowest_empty_orbital": {"eV": 1.9, "percent_on_the_guest": 1}}, "0": {"is_settled": false, "nearest_atoms_Å": {"O": [1.83, 1.91, 1.91, 1.92, 1.92]}, "guest_off_its_site_Å": 0.15, "largest_move_of_a_host_atom_Å": 0.06, "the_cell's_moment_μB": 1, "moment_on_the_guest_μB": 0.01, "highest_filled_orbital": {"eV": -0.52, "percent_on_the_guest": 0}, "lowest_empty_orbital": {"eV": 1.74, "percent_on_the_guest": 2}}, "-1": {"is_settled": false, "nearest_atoms_Å": {"O": [1.76, 1.95, 1.95, 1.95, 1.95]}, "guest_off_its_site_Å": 0.08, "largest_move_of_a_host_atom_Å": 0.13, "the_cell's_moment_μB": 0, "highest_filled_orbital": {"eV": -0.5, "percent_on_the_guest": 0}, "lowest_empty_orbital": {"eV": 3.92, "percent_on_the_guest": 0}}}}}, "structure": {"host": {"relaxed_in": "r²SCAN", "relaxed_by": "our DFT code", "cell": {"a": 3.842, "c": 4.483}, "sites": [["Pb", "1a", 0, 0, 0], ["Ti", "1b", 0.5, 0.5, 0.4515], ["O", "1b", 0.5, 0.5, 0.8398], ["O", "2c", 0.5, 0, 0.3487]], "starting_structure": "a measured one from the Crystallography Open Database"}, "defect_in_r²SCAN": {"supercell_vectors_Å": [[7.685, -3.842, 4.483], [3.842, 7.685, -4.483], [-3.842, 7.685, 4.483]], "the_16_nearest_atoms_from_the_guest_by_charge_Å": {"+1, not settled": [["O", -0.29, 0.27, 1.79], ["O", -1.8, -0.06, -0.59], ["O", 0.03, 1.82, -0.55], ["O", 1.89, -0.04, -0.33], ["O", 0.06, -1.92, -0.34], ["O", 0.11, -0.1, -2.78], ["Pb", -1.81, -1.97, -2.0], ["Pb", 1.96, 1.84, -2.01], ["Pb", -1.81, 1.84, -2.16], ["Pb", 1.93, -1.96, -1.99], ["Pb", 1.91, 1.79, 2.44], ["Ti", -3.65, -0.02, -0.06], ["Ti", 0.02, 3.66, -0.02], ["Pb", -1.78, 1.76, 2.67], ["Pb", -1.86, -1.97, 2.48], ["Pb", 1.97, -2.03, 2.5]], "-1": [["O", 0.0, 0.01, 1.8], ["O", 0.0, -1.88, -0.47], ["O", -1.87, 0.0, -0.47], ["O", 1.88, 0.0, -0.47], ["O", 0.0, 1.88, -0.47], ["O", 0.01, 0.0, -2.84], ["Pb", -1.88, -1.88, -2.05], ["Pb", -1.89, 1.88, -2.06], ["Pb", 1.88, -1.89, -2.06], ["Pb", 1.88, 1.89, -2.06], ["Pb", 1.85, 1.85, 2.35], ["Pb", -1.86, 1.86, 2.37], ["Pb", -1.86, -1.86, 2.37], ["Pb", 1.86, -1.86, 2.37], ["Ti", 3.8, 0.0, -0.06], ["Ti", -3.81, 0.01, -0.07]]}}}, "notes": {"on all the methods": ["Charges from +1 to −1 were calculated, in a supercell of 60 atoms whose images lie 9.7 Å apart. There, at one mean-value k-point, away from Γ, VASP relaxed 24 defect structures with PBEsol, and then, with r²SCAN, the best at each charge that the defect held. A relaxation stops, often at its first step in the second functional, once it is predicted to gain under 4 meV more in the first or 8 meV in the second (16 after its first step), and that gain is counted. One that runs out of steps may have up to 50 meV left. The size correction (after Kumagai and Oba) uses a static permittivity of 17 to 52 by axis. Of the structures in PBEsol, 12 began from random distortions, at charges of +1, 0 and −1. Where PBEsol left other forms near the best there, the lowest few were relaxed in r²SCAN too. That stage found no clearly lower state that is counted.", "This Al has no valence electron left to give once the defect's charge is −1, so at +1 the further holes are on the host's atoms.", "Only the nearest neighbours are listed, so longer bonds may be left out.", "Every value leaves out spin–orbit coupling, which in r²SCAN narrows the host's gap by 0.02 eV (1%).", "The host was relaxed with its symmetry kept. On a coarser k-mesh that both codes took, VASP's gap with the supercell's PAW files differs from our DFT code's in HSE06 by −0.065 eV (−2.1%), and in DD-RSH-CAM by −0.062 eV (−1.7%). The conduction-band bottom is set by our DFT code's gap, so depths below it from VASP's cells would change by as much against VASP's own.", "DD-RSH-CAM's share of exact exchange comes from the electronic permittivity in r²SCAN, and wasn't made self-consistent. Fitted to the screening in the random-phase approximation on r²SCAN's bands, its inverse range is 1.40 Å⁻¹.", "The search can still miss a lower structure. In 91 settled defects of a random sample, twelve further random starting structures at each charge that they held lowered the least energy at some Fermi level by over 0.1 eV in 11, in r²SCAN's first supercell. The median of those falls was 0.4 eV (17% of the gap), and the largest 1.9 eV. Counting unstable charges too, 27 of 424 states fell by over 0.1 eV. This record's values include no such further random structures.", "To scale any error here, 0.1 eV is 3.3% of this crystal's gap in HSE06. The tests and other runs of ours that the methods' notes cite mostly used earlier builds of the programs."], "on r²SCAN": ["Aligned by the mean electrostatic potential, HSE06's valence-band top lies 0.37 eV below r²SCAN's, and its conduction-band bottom 0.55 eV above r²SCAN's, whose gap is 2.14 eV with the supercell's settings. Unless it is said below, a deep level stays put while those edges move, so its depth changes by that edge's shift.", "With r²SCAN, VASP also relaxed the states that are stable or nearly so in a larger supercell, of 115 atoms whose images lie 12.2 Å apart, and corrected them likewise. That changed their energies by −0.14 eV at +1, −0.24 eV at 0, −0.07 eV at 0 with the hole trapped and 0.00 eV at −1. The results include those changes, while the structures are the first cell's. Any other charge takes the change of the nearest one that was repeated without a trapped carrier. Counting from the valence-band top, the first cell alone gave (+1/−1) at 0.10 eV. Not all of that is settled.", "At a charge of −1, it has 5 O at 1.80 to 1.94 Å, where Ti had 5 O at 1.74 to 1.98 Å. At a charge of +1, it has 5 O at 1.83 to 1.96 Å, where Ti had 5 O at 1.74 to 1.98 Å.", "These further numbers aren't settled. The distortion that traps the hole costs 0.66 eV, so that its light would peak at 2.27 eV.", "At a charge of +1, but for the move of the valence-band top to HSE06's, holes are bound hardly more deeply than in the perfect crystal, if at all, and may lie on the host. So that charge isn't counted. Whether a charge more positive than −1 is stable isn't known, since that turns on an energy that this method can't give.", "These numbers aren't settled, and are only for information. With the Fermi level at the valence-band top, the formation energy came out at 1.37 eV at a charge of +1 and 1.58 eV at 0. Counted from the valence-band top, the runs put the level (+1/−1) at 0.17 eV.", "O₂ is taken as no richer than at 1000 K and 1 bar, and all else is at 0 K. With the Fermi level less than 1.35 eV below the conduction-band bottom its energy is below zero, so it would form until it had pushed the Fermi level back.", "In such a compound of Pb and Ti, HSE06's gap may be too wide as well as too narrow, and the levels' depths err with it. The edges' error also passes into the formation energies of charged states, and of those with a shallow or localised carrier.", "The chemical potentials rest on energies at 0 K in r²SCAN, by our DFT code, of the elements, the host and any competing phases, each relaxed within its symmetry and searched for lower magnetic states in small cells. Those phases were picked from lists of known and predicted crystals by earlier calculations and learned potentials' estimates, so one may have been missed. Unmeasured cells that seem to be only the host with a little of the guest weren't counted.", "Between the charges +1 and −1 this Al's Bader charge changes by only 0.01 e, so the carriers that make that difference probably lie mostly on the host's atoms."], "on HSE06": ["Our DFT code then relaxed the perfect cell and four of the defect's structures in HSE06, on the same lattice. The perfect cell's atoms moved by up to 0.04 Å, which gained 0.22 eV, and the defect's structures were given the same moves beforehand. The valence-band top and the gap of 3.12 eV are HSE06's by our DFT code for the crystal's own cell, whose atoms were relaxed likewise, but on a k-mesh and with its symmetry kept. That widened the gap by 0.06 eV.", "The study in r²SCAN has these doubts. At a charge of +1, but for the move of the valence-band top to HSE06's, holes are bound hardly more deeply than in the perfect crystal, if at all, and may lie on the host. So that charge isn't counted. Whether a charge more positive than −1 is stable isn't known, since that turns on an energy that this method can't give. The hybrid started only from its structures, so a level beside a charge of +1 isn't settled here either.", "At each structure's end our DFT code searched for a lower electronic state, with the net spin free. The atoms were held in that search, so it can miss a state that is lower only once they have moved. For the states that count it found none more than 0.03 eV lower.", "With r²SCAN, VASP also relaxed the states that are stable or nearly so in a larger supercell, of 115 atoms whose images lie 12.2 Å apart, and corrected them likewise. That changed their energies by −0.14 eV at +1, −0.07 eV at 0 and 0.00 eV at −1. HSE06 wasn't run in that cell, and its energies at those charges are given the same changes. Any other charge takes the change of the nearest one that was repeated without a trapped carrier. Where its own hole is spread and not trapped, that state takes the change of the one without it.", "As the Fermi level rises through the gap, the defect's charge seems to go from +1 to −1. (+1/−1) isn't settled, and came out 0.14 eV above the valence-band top and 2.98 eV below the conduction-band bottom. It takes more than one electron at once (negative U), and there the charge 0 lies 0.13 eV higher by a hydrogen-like estimate.", "Counting from the valence-band top, the study from r²SCAN's energies, in HSE06's gap of 3.06 eV on r²SCAN's structure, has (+1/−1) at 0.17 eV. Not all of that study's levels are settled.", "At a charge of −1, it has 5 O at 1.77 to 1.95 Å, where Ti had 5 O at 1.70 to 1.98 Å. At a charge of +1, it has 5 O at 1.82 to 1.99 Å, where Ti had 5 O at 1.70 to 1.98 Å.", "The defect's own relaxation in HSE06 gained 0.08 eV at +1, 0.07 eV at 0 and 0.01 eV at −1.", "In such a compound of Pb and Ti, HSE06's gap may be too wide as well as too narrow, and the levels' depths err with it."], "on DD-RSH-CAM": ["Our DFT code then relaxed the perfect cell and five of the defect's structures in DD-RSH-CAM, on the same lattice. The perfect cell's atoms moved by up to 0.05 Å, which gained 0.43 eV, and the defect's structures were given the same moves beforehand. The valence-band top and the gap of 3.86 eV are DD-RSH-CAM's by our DFT code for the crystal's own cell, whose atoms were relaxed likewise, but on a k-mesh and with its symmetry kept. That widened the gap by 0.10 eV. DD-RSH-CAM's share of exact exchange falls from 100% at short range to 17% at long range, which is the inverse of the crystal's electronic permittivity, and is half way between at 0.3 Å. Where a band edge is made of d levels whose shell isn't full, DD-RSH-CAM's gap can be far too wide: by 1 to 3 eV in the monoxides from MnO to NiO (Liu et al., 2020, J. Phys.: Condens. Matter 32, 015502). In our tests it is 0.7 eV too wide in TiO₂, whose shell is empty, and in LiCoO₂, whose cobalt has no moment, it is 6.5 eV where HSE06 gives 4.2.", "The study in r²SCAN has these doubts. At a charge of +1, but for the move of the valence-band top to HSE06's, holes are bound hardly more deeply than in the perfect crystal, if at all, and may lie on the host. So that charge isn't counted. Whether a charge more positive than −1 is stable isn't known, since that turns on an energy that this method can't give. The hybrid started only from its structures and what those became in the other hybrid, so a level beside a charge of +1 isn't settled here either.", "At each structure's end our DFT code searched for a lower electronic state, with the net spin free. The atoms were held in that search, so it can miss a state that is lower only once they have moved. For the states that count it found none more than 0.03 eV lower.", "At a charge of 0 the defect was also relaxed from the structure and spin that it has in HSE06, which gave no clearly lower state that it holds tightly.", "With r²SCAN, VASP also relaxed the states that are stable or nearly so in a larger supercell, of 115 atoms whose images lie 12.2 Å apart, and corrected them likewise. That changed their energies by −0.14 eV at +1, −0.07 eV at 0 and 0.00 eV at −1. DD-RSH-CAM wasn't run in that cell, and its energies at those charges are given the same changes. Any other charge takes the change of the nearest one that was repeated without a trapped carrier. Where its own hole is spread and not trapped, that state takes the change of the one without it.", "As the Fermi level rises through the gap, the defect's charge seems to go from +1 to 0, then −1. (+1/0) isn't settled, and came out 0.41 eV above the valence-band top and 3.45 eV below the conduction-band bottom. (0/−1) lies 0.42 eV above the valence-band top and 3.44 eV below the conduction-band bottom.", "Counting from the valence-band top, the study from r²SCAN's energies, in HSE06's gap of 3.1 eV, has (+1/−1) at 0.17 eV. That puts (+1/−1) 2.89 eV below HSE06's conduction-band bottom. Not all of that study's levels are settled.", "At a charge of −1, it has 5 O at 1.76 to 1.95 Å, where Ti had 5 O at 1.69 to 1.98 Å. At a charge of 0, with one unpaired electron and 75% of the atoms' spin on one O, it has 5 O at 1.83 to 1.92 Å, where Ti had 5 O at 1.69 to 1.98 Å. At a charge of +1, it has 5 O at 1.81 to 2.00 Å, where Ti had 5 O at 1.69 to 1.98 Å.", "The defect's own relaxation in DD-RSH-CAM gained 0.14 eV at +1, 0.06 eV at 0 and 0.02 eV at −1.", "At a charge of 0 the defect can capture an electron from the conduction-band bottom, which frees 3.44 eV. The atoms then move, by 4.3 amu^½ Å in mass-weighted distance, and give 1.03 eV to phonons, so the emission peaks at 2.41 eV. Of that relaxation, 0.34 eV is the correction for the cell's size, mostly for the ions' polarisation beyond it. The motion and its forces are only those within the cell. By the forces that set off that motion, the phonons' mean energy is 47 meV, and so the Huang–Rhys factor is 22. That makes the band 0.52 eV wide at half its height in the cold, and 0.61 eV at 300 K. The two states' parabolas cross 1.4 eV up, which is the classical barrier to capture without light. Any error in DD-RSH-CAM's gap passes into these energies. Stiff modes rule the phonons' mean energy, so the Huang–Rhys factor is a lower bound. This hybrid's light, as it's calculated here, wasn't checked against measurement.", "The search can miss holes that are trapped on separate anions, and the hybrid was given a further start for them only where its notes say so, on one choice of atoms. So a state with several holes may lie lower than any here, by some tenths of an eV or more, which would move or add levels on the valence band's side."]}, "run_times": ["HSE06 single point, with a search for lower states, in our DFT code (60 atoms): 646 s on 8 vCPUs (Intel Xeon).", "HSE06 relaxation, with a search for lower states, in our DFT code, 5 runs (60 atoms): 222 to 999 s each on 8 vCPUs (AMD EPYC, Intel Xeon).", "HSE06 band edges of the host in our DFT code (5 atoms): 8 s on 16 vCPUs (AMD EPYC).", "HSE06 relaxation of the host's own cell in our DFT code (5 atoms): 46 s on 8 vCPUs (Intel Xeon).", "HSE06 band edges of the host in our DFT code (5 atoms): 23 s on 8 vCPUs (Intel Xeon).", "DD-RSH-CAM single point, with a search for lower states, in our DFT code, 2 runs (60 atoms): 200 to 418 s each on 8 vCPUs (AMD EPYC, Intel Xeon).", "DD-RSH-CAM relaxation, with a search for lower states, in our DFT code, 6 runs (60 atoms): 459 to 2,800 s each on 8 vCPUs (AMD EPYC, Intel Xeon).", "DD-RSH-CAM band edges of the host in our DFT code (5 atoms): 13 s on 16 vCPUs (AMD EPYC).", "DD-RSH-CAM relaxation of the host's own cell in our DFT code (5 atoms): 74 s on 8 vCPUs (Intel Xeon).", "DD-RSH-CAM band edges of the host in our DFT code (5 atoms): 29 s on 8 vCPUs (AMD EPYC).", "HSE06 single point of a reference in our DFT code, 2 runs (1 to 2 atoms): 11 to 37 s each on 8 vCPUs (AMD EPYC).", "r²SCAN single point, with a search for lower states, in our DFT code, 3 runs (60 atoms): 53 to 104 s each on 8 vCPUs (Intel Xeon).", "r²SCAN single point of a reference in our DFT code, 2 runs (1 to 2 atoms): 3 to 6 s each on 8 vCPUs (AMD EPYC)."]}